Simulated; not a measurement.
{"film": "Al3Ti", "face": "Al₃Ti(110)", "precursor": "TiCl4", "co_reactants": ["AlCl3", "H2"], "about": "A calculated cycle of thermal atomic layer deposition (ALD), in growth on one face of the film itself, so it says nothing of nucleation on another material. Its values are calculated, and use a measurement only where they say so. The precursor and the process may never have been tried, and volatility wasn't calculated. * marks an adsorbed species, (g) a gas and (s) a solid. Formulas show which atoms are joined, and no multiple bonds.", "caveat": "In rev-vdW-DF2's tests of this slab with Cl, CO and an adatom, a finer k-mesh than the energies' moved an energy of adsorption by up to 0.03 eV (1.9%), a wider cell (where the site was the same) by 0.007 eV (0.5%), and more held layers by 0.07 eV (4.5%), where the percentages are of those energies' mean size.", "series": ["Thermal ALD on Al₃Ti(110) with AlCl3 and then H2, in which the metal's precursor changes", "Thermal ALD on Al₃Ti(110) from TiCl4, in which the co-reactant changes", "Thermal ALD from TiCl4 and AlCl3 and then H2, in which the film or its face changes"], "conditions": "TiCl4 at 10 Pa for 2 s, then AlCl3 at 100 Pa for 10 s, then H2 at 100 Pa for 10 s, each followed by 5 s in vacuum. Single AlCl3 units are in equilibrium with larger molecules, which are taken to land as such units with no barrier.", "method": {"slab": "The slab was cut from the crystal at rev-vdW-DF2's lattice (a = 3.833, c = 8.610 Å), and is 8.1 Å thick, with its lowest 57% of atoms held and Al outermost. In rev-vdW-DF2 it had the lowest surface energy of 23 endings of 9 low-index faces that aren't polar, each in its smallest cell, at chemical potentials midway between those of the film's equilibria with its two neighbouring solids.", "dft": "Plane-wave PAW DFT in our DFT code. Each adsorbed fragment and each step was calculated alone on a slab about 11 to 14 Å wide. Learned potentials proposed poses and paths, and rev-vdW-DF2 gave the structures and the adsorbates' harmonic vibrations. r²SCAN+rVV10, optB88-vdW and RPBE are single points on those. optB88-vdW is close kin to rev-vdW-DF2, so their agreement shows little. RPBE has no dispersion, and can leave a molecule unbound on those structures, which acts as a false barrier to its landing, so its kinetics means little for bulky precursors.", "network": "The steps were listed by rule: the loss of each ligand, the scissions of small fragments, chosen transfers of H and of ligands, and the ways to volatile products. A step outside that list may be faster. A metal complex or silane that any of our cycles doses is taken only in the pose in which it lands, even where a step makes it on the face. Some have a form that is lower by 0.2 to about 2 eV, so such a step can be far too slow. The co-reactant by itself runs on all this cycle's steps, which depend on the precursor's ligands, so its own deposit, and whether growth counts as self-limited, can differ greatly between cycles on one face.", "rates": "Harmonic transition-state theory, on the adsorbates' own modes less a saddle's lowest, with those under 50 cm⁻¹ raised to that, and ideal gases with their full entropy. There's no tunnelling, and equivalent paths count once. Diffusion and a molecule's landing in its adsorbed state are assumed to have no barrier. An atom joins or leaves a solid, with no barrier, as a bare adatom. On a flat face a lone one usually lies well above the solid, so the last ligand may leave more easily at a real step or island. A metal atom can also do so with one of the face's O, as at a kink, and in a further run with one halogen. Either can give etching, which may or may not be real. Where DFT's layers of a compound film's own elements, or of Al or Zn, gather into islands, atoms also pass straight between those and the solids, which can speed etching as well as growth, though a step's values are a lone adatom's. Other atoms first have to leave theirs.", "simulation": "Our own mean-field rate equations, with 15 sites a nm² and nothing fitted to measurements, ran from the clean face for up to 100 cycles. Residues can go on building up for thousands, so even a growth that isn't marked as still changing may later fall, or stop. By-products never return, one with a metal, Si or B but no C or H leaves no faster than its vapour pressure in that functional allows (where it isn't also a reactant, and the calculated solids and 100 Pa of O2 can make it up; RPBE's is often many powers of ten above the others', and can give false etching), and the face keeps its structure. In a cycle, residues stay on top and block the face, and a solid that their chemical potentials favour is only noted. The precursor was also run by itself, on the steps that all its cycles on this face share, and once more with its metal's carbides, nitrides, oxides and phosphides free to grow and one atomic layer of the film within reach. Any carbon of its own can also become graphite, with no barrier, in a third such run, and in no other. In those three its own O, and its N except on a nitride, are crowded as its other fragments are. No other solid has a surface of its own, so the model can miss the growth of an oxide that ends a real window. The cycles ended sooner only where they repeated exactly, or were very slow to integrate. Any others are marked as still changing if their deposit varied by over 5% plus 0.005 atoms a nm² in the last 30, unless they swing. A swing's mean can depend on the time steps. The metal and each calculated compound of the film's two elements can grow, with no barrier to nucleation or to mixing, though a bare metal atom reaches a compound only through its pure solid, and one atomic layer of the earlier film can react in each cycle, or in the whole of a reactant's run by itself. Many windows rest on that depth. Bare foreign adatoms that are under 1e-20 a site name no solid, unless the face also holds islands of them, or bare carbon chains.", "crowding": "A fragment's binding weakens as in DFT's layers of it, or of one with the same two or more atoms other than H, and steeply beyond the densest, which a small cell can make too sharp for a large ligand. Any other, and NH3, is raised by the layer's spreading pressure times its van der Waals footprint, and if it's volatile by at most its binding. Any attraction in DFT's layers is left out, unless single atoms gather into islands. A gas with a calculated vapour pressure counts as volatile above 1e-4 Pa, a sharp switch that can itself start or stop the growth. Only this cycle's own layers lend their curves, so another cycle on this face may crowd the same fragment differently. A molecule that may lie on top of the layer takes almost no room, so one that evaporates slowly can pile up past a layer. A metal complex's saddle is raised as its reactants are, and any other by the mean of its two sides. There are no hydrogen bonds between unlike species, so NH3 and H2O are hindered too much. In 5678 of our rev-vdW-DF2 calculations of a fragment or a saddle in a layer of another, made after this rule was chosen, the mean rise was 0.52 eV, and 0.80 eV by this rule, whose mean error was 0.50 eV (77% of the rises' mean size). 40% of those layers were of O, CO, Cl or F, and 75% on pure metals. A full layer can jam, since a step's products need their whole size in it, which can give a false lack of growth. Growth can be very sensitive to those sizes: making one residue 7% smaller cut one cycle's a hundredfold, and giving fragments that differ only in H their own sizes, in place of one, moved some onsets by over 200 K, in several functionals alike. The model also assumes that H crowds only H, that bare metal atoms crowd only each other, that a co-reactant's own O, N, halogen, Si, B, Al or Zn species crowd only each other (but for O beside a halide or oxide precursor), and that all the rest crowd each other. In DFT's layers those groups do crowd each other. The assumption stands in for a real layer's defects and for reactions on top of it, so the groups' amounts can add up to more than a real face holds. One further run has a single group."}, "checks_against_measurements": ["This model missed our pass mark against published processes (70% of each outcome right, and temperatures within 50 K, better than guessing their median and 75% in order). So did an earlier version, whose cases guided its changes. It ran at its own doses, on flat faces, and is fitted to no case, but wasn't built blind to any. Growth counted, self-limited or not, at any temperature that the paper tried, unless one foreign solid stayed favoured. The figures are rev-vdW-DF2's. Its new cases are too few for a pass. Of 6 processes that grew the metal, it grew it in 3, but all of those are just old cases with one more dose. In 6 that grew an oxide or a nitride, it grew no metal, but nothing else either. For 7 precursors, its temperatures of decomposition were a mean 219 K from the published ones (42% of the absolute temperature; +162 K with its sign), or 120 K (23%; +40 K) if their carbon can become graphite, against 85 K for guessing their median. Many of the published ones are only upper bounds, and one is disputed. On the old cases, which are no test of the changes, it grew the metal in 19 of the 24 that did (RPBE in 4, and rev-vdW-DF2 in 2 if every adsorbate crowds every other), and wrongly in 3 of the 11 that didn't. It was off by 78 K (16%; +58 K) in 18 lowest reported temperatures of growth, against 47 K for guessing, and by 267 K (50%; +255 K) in 8 of decomposition, or 126 K (24%; +37 K) with graphite, against 86 K. Temperatures outside 50 to 650 °C count as those ends, and without graphite 9 of the 15 precursors didn't decompose below 650 °C. Most of the processes that grew the metal burn the ligands of Ru, Rh or Ir, and none confirms the model's growth from a chloride, or of a silicide or an aluminide.", "Against the tabulated enthalpies of 26 whole reactions of 12 precursors (halides, carbonyls and RuO₄), for each molecule of precursor, the mean absolute error was 1.57 eV (47% of the mean size) in rev-vdW-DF2, 1.59 (47%) in r²SCAN+rVV10, 1.94 (57%) in optB88-vdW and 1.76 (52%) in RPBE. Every one was too far uphill in every method, so the methods' spread doesn't show this error. VASP repeated three of them in all but RPBE, and was a further 0.05 to 0.36 eV uphill (2% to 13% of the error). In rev-vdW-DF2, 93 differences between them of over 0.3 eV (5.1 on average) were 15% off, and 95% had the right sign. So rev-vdW-DF2 missed our pass mark (0.5 eV and 15%). For 3 that burn two precursors' ligands, the mean absolute error was 5.53 eV (8.9% of the mean size) in rev-vdW-DF2, 4.46 (7.1%) in r²SCAN+rVV10, 5.67 (9.1%) in optB88-vdW and 4.88 (7.8%) in RPBE. So rev-vdW-DF2 missed our pass mark (the same).", "Against 15 barriers of small molecules on Ru, Rh, Ir and NiAl, derived from measurements (three are those of functionals that match molecular beams, one of them RPBE), the mean absolute error was 0.41 eV (46% of the mean size) in rev-vdW-DF2, 0.50 (55%) in r²SCAN+rVV10, 0.35 (39%) in optB88-vdW and 0.16 (18%) in RPBE. On average rev-vdW-DF2 put the 7 from the gas 0.56 eV (77%) too low, the 5 splittings on the surface 0.29 eV (31%) too low and the 3 recombinations 0.28 eV (22%) too high. In rev-vdW-DF2, 29 differences between them of over 0.2 eV (0.87 on average) were 58% off, and 86% had the right sign. So rev-vdW-DF2 missed our pass mark (0.2 eV and 25%, with differences under 50% off and 85% right in sign). RPBE met it. Trends between faces are barely tested. No measured case had a halogen, a precursor or a large ligand, or was on Mo or a silicide.", "Against 9 binding energies of H, O and small molecules on Ru, Rh and Ir, derived from measurements, the mean absolute error was 0.33 eV (29% of the mean size) in rev-vdW-DF2, 0.49 (43%) in r²SCAN+rVV10, 0.33 (29%) in optB88-vdW and 0.29 (25%) in RPBE. In rev-vdW-DF2, all of them were too strong. RPBE's error is mostly that of NH₃ and two alkanes, which it binds too weakly or not at all. In rev-vdW-DF2, 7 differences between them of over 0.2 eV (0.61 on average) were 25% off, and 100% had the right sign. So rev-vdW-DF2 missed our pass mark (0.2 eV and 25%, with differences under 50% off and 85% right in sign). Trends between faces are barely tested. No measured case had a halogen, a precursor or a large ligand, or was on Mo or a compound."], "this_network": {"fragments": 21, "steps": {"with a saddle": 26, "with an estimated top": 1, "dropped, since a fragment of theirs falls apart by itself": 1}, "layers": 5}, "how_steps_are_given": "Each functional's list is the reaction energy and the barrier (electronic, in eV), and log10 of the rate constant per second at 200, 300 and 400 °C. All are for the bare face, and count from reactants that lie apart, so crowding changes them. A rate is the constant times each reactant's coverage, and a landing's is for one site at its dose's pressure. The bonds and the prefactor are rev-vdW-DF2's, and the prefactor goes with the electronic barrier at 300 °C. The lists of fastest steps rank only scissions, chosen transfers and desorption, and not additions or most other reverse steps, which may be faster.", "cycle": {"simulation": "rev-vdW-DF2's at 400 °C", "outcome": "etching; a dose converts or removes nearly all of the main solid within reach, so the amounts may depend on that assumed depth", "route": "A closed route for one unit of film, which doesn't run at any useful rate. It's pieced together from the commonest steps in any of that simulation's cycles, with a preference for taking up a co-reactant and for ordinary by-products.", "net": {"reaction": "TiCl4(g) + 3/2 [AlCl3]2(g) + 13/2 H2(g) → Al3Ti(s) + 13 HCl(g)", "electronic energy, and free energy at 200, 300 and 400 °C with each gas at 1 bar, in eV": {"rev-vdW-DF2": [14.09, 11.27, 10.68, 10.1], "r²SCAN+rVV10": [14.8, 11.98, 11.39, 10.82], "optB88-vdW": [15.24, 12.42, 11.83, 11.26], "RPBE": [13.15, 10.32, 9.74, 9.16]}, "agreement": "The functionals agree on the sign at 300 °C, where they differ by up to 2.09 eV, or 19% of its mean size.", "by_other_methods": {"about": "Enthalpy at 298 K, partly from measurement. The gases and the solid's free atoms are in each method, in Gaussians, with rev-vdW-DF2's vibrations. The atoms condense by their elements' measured enthalpies of sublimation (CRC Handbook, 2000), and a compound forms from its elements in rev-vdW-DF2. It has no spin–orbit coupling, whose lowering of a heavy atom would put deposition further downhill. No rate or simulation uses it. Against the tabulated enthalpies of 12 reductions of gaseous halides and oxides by H₂, the mean absolute error was 0.46 eV (20% of the mean size) in ωB97M-V, 0.55 (23%) in ωB97M(2) and 0.35 (15%) in CCSD(T). So ωB97M-V missed our pass mark (0.5 eV and 15%). On the 26 reactions by which the slabs' methods were checked, the mean absolute error was 0.72 eV (21% of the mean size) in ωB97M-V, 0.85 (25%) in ωB97M(2) and 0.32 (9.4%) in CCSD(T). On the 3 that burn ligands, the mean absolute error was 1.68 eV (2.7% of the mean size) in ωB97M-V, 1.68 (2.7%) in ωB97M(2) and 0.32 (2.1%) in CCSD(T) (on the 1 that gave a value). No scored case had Rh or Ir.", "enthalpy_at_25_°C_eV": {"CCSD(T)": 13.98, "ωB97M-V": 13.55, "ωB97M(2)": 13.82}}}, "doses": [{"dose": "TiCl4", "sum": "1/8 Al3Ti(s) + TiCl4(g) → 3/8 Ti3Al(s) + 4 Cl*", "steps": [{"step": "TiCl4(g) → TiCl4*", "rev-vdW-DF2": [-2.34, 0.0, 3.8, 3.7, 3.7], "r²SCAN+rVV10": [-2.47, 0.0, 3.8, 3.7, 3.7], "optB88-vdW": [-2.37, 0.0, 3.8, 3.7, 3.7], "RPBE": [-1.07, 0.0, 3.8, 3.7, 3.7]}, {"step": "TiCl4* → TiCl3* + Cl*", "rev-vdW-DF2": [0.41, 0.56, 7.5, 8.5, 9.2], "r²SCAN+rVV10": [0.31, 0.51, 8.0, 9.0, 9.6], "optB88-vdW": [0.4, 0.54, 7.7, 8.7, 9.4], "RPBE": [0.24, 0.4, 9.2, 9.9, 10.4], "bonds_at_the_saddle": "Ti–Cl 4.12 Å", "log10_prefactor": 13.5}, {"step": "TiCl3* → TiCl2* + Cl*", "rev-vdW-DF2": [0.28, 0.37, 9.0, 9.6, 10.1], "r²SCAN+rVV10": [0.3, 0.37, 8.9, 9.6, 10.1], "optB88-vdW": [0.28, 0.36, 9.1, 9.7, 10.2], "RPBE": [0.18, 0.3, 9.6, 10.2, 10.6], "bonds_at_the_saddle": "Ti–Cl 3.31 Å", "log10_prefactor": 12.9}, {"step": "TiCl2* → TiCl* + Cl*", "rev-vdW-DF2": [0.64, 0.84, 4.1, 5.6, 6.7], "r²SCAN+rVV10": [0.57, 0.79, 4.5, 6.0, 7.0], "optB88-vdW": [0.64, 0.84, 4.1, 5.6, 6.7], "RPBE": [0.4, 0.66, 5.9, 7.2, 8.0], "bonds_at_the_saddle": "Ti–Cl 3.15 Å", "log10_prefactor": 13.0}, {"step": "TiCl* → Ti* + Cl*", "rev-vdW-DF2": [0.92, 0.99, 1.9, 3.7, 5.0], "r²SCAN+rVV10": [1.03, 1.12, 0.5, 2.6, 4.0], "optB88-vdW": [0.92, 0.97, 2.1, 3.9, 5.2], "RPBE": [1.07, 1.11, 0.6, 2.7, 4.1], "bonds_at_the_saddle": "Ti–Cl 3.93 Å", "log10_prefactor": 12.4}, {"step": "Ti* → Ti(s)", "reaction_energy_eV": {"rev-vdW-DF2": -0.8, "r²SCAN+rVV10": -0.58, "optB88-vdW": -0.79, "RPBE": -0.67}}, {"step": "3/8 Al3Ti(s) → 1/8 Ti3Al(s) + Al*", "times": "1/3", "reaction_energy_eV": {"rev-vdW-DF2": 0.49, "r²SCAN+rVV10": 0.57, "optB88-vdW": 0.46, "RPBE": 0.47}}, {"step": "3 Ti(s) + Al* → Ti3Al(s)", "times": "1/3", "reaction_energy_eV": {"rev-vdW-DF2": -1.16, "r²SCAN+rVV10": -1.32, "optB88-vdW": -1.14, "RPBE": -1.13}}]}, {"dose": "AlCl3", "sum": "3/8 Ti3Al(s) + 3/2 [AlCl3]2(g) → 9/8 Al3Ti(s) + 9 Cl*", "steps": [{"step": "[AlCl3]2(g) → 2 AlCl3*", "times": "3/2", "rev-vdW-DF2": [-2.87, 0.0, 4.6, 3.9, 2.5], "r²SCAN+rVV10": [-2.85, 0.0, 4.7, 4.5, 3.7], "optB88-vdW": [-2.8, 0.0, 4.7, 4.1, 2.8], "RPBE": [-1.52, 0.0, 2.6, 1.1, 0.0]}, {"step": "AlCl3* → AlCl2* + Cl*", "times": "3", "rev-vdW-DF2": [0.2, 0.24, 10.2, 10.7, 11.0], "r²SCAN+rVV10": [0.23, 0.29, 9.7, 10.3, 10.6], "optB88-vdW": [0.22, 0.26, 10.1, 10.6, 10.9], "RPBE": [0.14, 0.25, 10.2, 10.6, 11.0], "bonds_at_the_saddle": "Al–Cl 3.10 Å", "log10_prefactor": 12.8}, {"step": "AlCl2* → AlCl* + Cl*", "times": "3", "rev-vdW-DF2": [0.34, 0.36, 8.8, 9.5, 10.0], "r²SCAN+rVV10": [0.35, 0.4, 8.5, 9.2, 9.7], "optB88-vdW": [0.34, 0.36, 8.9, 9.5, 10.0], "RPBE": [0.27, 0.33, 9.1, 9.8, 10.2], "bonds_at_the_saddle": "Al–Cl 3.19 Å", "log10_prefactor": 12.7}, {"step": "AlCl* → Al* + Cl*", "times": "3", "rev-vdW-DF2": [0.28, 0.68, 5.3, 6.5, 7.4], "r²SCAN+rVV10": [0.35, 0.83, 3.6, 5.2, 6.3], "optB88-vdW": [0.28, 0.67, 5.4, 6.6, 7.5], "RPBE": [0.33, 0.73, 4.8, 6.1, 7.1], "bonds_at_the_saddle": "Al–Cl 2.77 Å", "log10_prefactor": 12.5}, {"step": "1/8 Ti3Al(s) + Al* → 3/8 Al3Ti(s)", "times": "3", "reaction_energy_eV": {"rev-vdW-DF2": -0.49, "r²SCAN+rVV10": -0.57, "optB88-vdW": -0.46, "RPBE": -0.47}}]}, {"dose": "H2", "sum": "13/2 H2(g) + 13 Cl* → 13 HCl(g)", "steps": [{"step": "H2(g) → H2*", "times": "13/2", "rev-vdW-DF2": [-0.05, 0.0, 5.8, 5.7, 5.7], "r²SCAN+rVV10": [-0.05, 0.0, 5.8, 5.7, 5.7], "optB88-vdW": [-0.06, 0.0, 5.8, 5.7, 5.7], "RPBE": [0.01, 0.01, 5.8, 5.7, 5.7]}, {"step": "H2* → 2 H*", "times": "13/2", "note": "Its top is the highest of several saddles.", "rev-vdW-DF2": [-0.25, 0.45, 5.3, 6.2, 6.7], "r²SCAN+rVV10": [-0.32, 0.46, 5.3, 6.2, 6.7], "optB88-vdW": [-0.21, 0.47, 5.2, 6.0, 6.6], "RPBE": [0.02, 0.55, 4.3, 5.3, 6.0], "bonds_at_the_saddle": "H–H 0.78 Å", "log10_prefactor": 10.2}, {"step": "Cl* + H* → HCl*", "times": "13", "rev-vdW-DF2": [1.32, 1.48, -1.5, 1.1, 3.0], "r²SCAN+rVV10": [1.41, 1.61, -2.8, 0.0, 2.1], "optB88-vdW": [1.36, 1.55, -2.2, 0.6, 2.5], "RPBE": [1.08, 1.4, -0.7, 1.8, 3.6], "bonds_at_the_saddle": "Cl–H 1.51 Å", "log10_prefactor": 14.2}, {"step": "HCl* → HCl(g)", "times": "13", "rev-vdW-DF2": [0.25, 0.25, 11.3, 11.6, 11.8], "r²SCAN+rVV10": [0.24, 0.24, 11.4, 11.7, 11.9], "optB88-vdW": [0.27, 0.27, 11.1, 11.4, 11.7], "RPBE": [0.03, 0.03, 13.0, 13.1, 13.1], "log10_prefactor": 13.8}]}]}, "competing_reactions": {"fastest_steps_of_each_reactant_and_ligand": {"TiCl4*": [{"step": "TiCl4* + AlCl2* → AlCl3* + TiCl3*", "rev-vdW-DF2": [0.2, 0.38, 8.5, 9.2, 9.7], "r²SCAN+rVV10": [0.08, 0.33, 9.1, 9.7, 10.1], "optB88-vdW": [0.18, 0.38, 8.6, 9.3, 9.7], "RPBE": [0.1, 0.45, 7.8, 8.6, 9.2], "bonds_at_the_saddle": "Ti–Cl 3.44 Å, Cl–Al 2.31 Å", "log10_prefactor": 12.6}, {"step": "TiCl4* → TiCl3* + Cl*", "values": "as above"}, {"step": "TiCl4* + Al* → TiCl3* + AlCl*", "rev-vdW-DF2": [0.13, 0.75, 5.3, 6.7, 7.7], "r²SCAN+rVV10": [-0.03, 0.77, 5.1, 6.5, 7.5], "optB88-vdW": [0.12, 0.76, 5.2, 6.6, 7.6], "RPBE": [-0.1, 0.82, 4.6, 6.1, 7.2], "bonds_at_the_saddle": "Ti–Cl 2.98 Å, Cl–Al 2.45 Å", "log10_prefactor": 13.3}, {"step": "TiCl4* → TiCl4(g)", "rev-vdW-DF2": [2.34, 2.34, -6.8, -2.7, 0.2], "r²SCAN+rVV10": [2.47, 2.47, -8.2, -3.8, -0.7], "optB88-vdW": [2.37, 2.37, -7.2, -3.0, 0.0], "RPBE": [1.07, 1.07, 6.7, 8.5, 9.7], "log10_prefactor": 17.9}], "AlCl3*": [{"step": "AlCl3* → AlCl2* + Cl*", "values": "as above"}, {"step": "TiCl4* + AlCl3* → AlCl4* + TiCl3*", "note": "Its top isn't a converged saddle, but is held where a learned potential's was.", "rev-vdW-DF2": [0.73, 1.26, -0.1, 2.3, 3.9], "r²SCAN+rVV10": [0.67, 1.22, 0.4, 2.6, 4.2], "optB88-vdW": [0.75, 1.29, -0.3, 2.1, 3.7], "RPBE": [0.72, 1.34, -0.9, 1.6, 3.3], "log10_prefactor": 13.4}, {"step": "AlCl3* → AlCl3(g)", "rev-vdW-DF2": [2.06, 2.06, -4.8, -1.2, 1.4], "r²SCAN+rVV10": [2.14, 2.14, -5.7, -1.9, 0.8], "optB88-vdW": [2.05, 2.05, -4.6, -1.0, 1.5], "RPBE": [1.22, 1.22, 4.2, 6.3, 7.7], "log10_prefactor": 17.0}], "H2*": [{"step": "H2* → H2(g)", "rev-vdW-DF2": [0.05, 0.05, 11.3, 11.2, 11.1], "r²SCAN+rVV10": [0.05, 0.05, 11.3, 11.2, 11.2], "optB88-vdW": [0.06, 0.06, 11.1, 11.1, 11.0], "RPBE": [-0.01, 0.0, 11.9, 11.8, 11.6], "log10_prefactor": 11.7}, {"step": "H2* → 2 H*", "values": "as above"}, {"step": "H2* + Cl* → HCl* + H*", "note": "Its top is the highest of several saddles.", "rev-vdW-DF2": [1.07, 1.28, -3.1, -0.9, 0.6], "r²SCAN+rVV10": [1.09, 1.31, -3.4, -1.2, 0.4], "optB88-vdW": [1.15, 1.38, -4.1, -1.8, -0.1], "RPBE": [1.1, 1.41, -4.5, -2.1, -0.4], "bonds_at_the_saddle": "H–H 1.30 Å, H–Cl 1.42 Å", "log10_prefactor": 10.3}]}, "the_precursor_alone": {"about": "One dose and purge of the precursor on the clean face at 400 °C, in rev-vdW-DF2's simulation.", "gases_given_off_less_taken_up_per_nm2": {"TiCl3(g)": 53, "TiCl4(g)": -49, "AlCl3(g)": 11, "AlCl(g)": 0.088}, "left_on_each_nm2": {"Cl*": 4.6}, "one_of_its_routes": "1/12 Al3Ti(s) + TiCl4(g) → 1/4 AlCl3(g) + 13/12 TiCl3(g)", "steps": [{"step": "TiCl4(g) → TiCl4*", "values": "as above"}, {"step": "TiCl4* → TiCl3* + Cl*", "values": "as above"}, {"step": "TiCl3* → TiCl3(g)", "times": "13/12", "rev-vdW-DF2": [2.64, 2.64, -9.6, -4.9, -1.6], "r²SCAN+rVV10": [2.69, 2.69, -10.2, -5.4, -2.0], "optB88-vdW": [2.62, 2.62, -9.4, -4.7, -1.5], "RPBE": [1.54, 1.54, 2.1, 4.7, 6.6], "log10_prefactor": 18.3}, {"step": "1/3 Al3Ti(s) → 1/3 Ti(s) + Al*", "times": "1/4", "reaction_energy_eV": {"rev-vdW-DF2": 0.56, "r²SCAN+rVV10": 0.66, "optB88-vdW": 0.54, "RPBE": 0.55}}, {"step": "Ti(s) → Ti*", "times": "1/12", "reaction_energy_eV": {"rev-vdW-DF2": 0.8, "r²SCAN+rVV10": 0.58, "optB88-vdW": 0.79, "RPBE": 0.67}}, {"step": "Al* + Cl* → AlCl*", "times": "1/4", "rev-vdW-DF2": [-0.28, 0.4, 8.4, 9.2, 9.7], "r²SCAN+rVV10": [-0.35, 0.49, 7.5, 8.4, 9.0], "optB88-vdW": [-0.28, 0.39, 8.5, 9.2, 9.7], "RPBE": [-0.33, 0.39, 8.5, 9.2, 9.7], "bonds_at_the_saddle": "Al–Cl 2.77 Å", "log10_prefactor": 12.7}, {"step": "AlCl* + Cl* → AlCl2*", "times": "1/4", "rev-vdW-DF2": [-0.34, 0.02, 12.2, 12.2, 12.2], "r²SCAN+rVV10": [-0.35, 0.05, 11.9, 12.0, 12.0], "optB88-vdW": [-0.34, 0.02, 12.2, 12.2, 12.3], "RPBE": [-0.27, 0.07, 11.7, 11.8, 11.9], "bonds_at_the_saddle": "Al–Cl 3.19 Å", "log10_prefactor": 12.4}, {"step": "AlCl2* + Cl* → AlCl3*", "times": "1/4", "rev-vdW-DF2": [-0.2, 0.04, 11.8, 11.9, 11.9], "r²SCAN+rVV10": [-0.23, 0.05, 11.6, 11.7, 11.8], "optB88-vdW": [-0.22, 0.03, 11.8, 11.9, 11.9], "RPBE": [-0.14, 0.11, 11.0, 11.2, 11.4], "bonds_at_the_saddle": "Al–Cl 3.10 Å", "log10_prefactor": 12.2}, {"step": "AlCl3* → AlCl3(g)", "times": "1/4", "values": "as above"}, {"step": "Ti* + Cl* → TiCl*", "times": "1/12", "rev-vdW-DF2": [-0.92, 0.07, 11.9, 12.0, 12.1], "r²SCAN+rVV10": [-1.03, 0.1, 11.6, 11.7, 11.9], "optB88-vdW": [-0.92, 0.05, 12.1, 12.1, 12.2], "RPBE": [-1.07, 0.04, 12.2, 12.2, 12.3], "bonds_at_the_saddle": "Ti–Cl 3.93 Å", "log10_prefactor": 12.6}, {"step": "TiCl* + Cl* → TiCl2*", "times": "1/12", "rev-vdW-DF2": [-0.64, 0.2, 10.5, 10.9, 11.2], "r²SCAN+rVV10": [-0.57, 0.22, 10.3, 10.7, 11.0], "optB88-vdW": [-0.64, 0.2, 10.6, 10.9, 11.2], "RPBE": [-0.4, 0.26, 9.9, 10.4, 10.7], "bonds_at_the_saddle": "Ti–Cl 3.15 Å", "log10_prefactor": 12.7}, {"step": "TiCl2* + Cl* → TiCl3*", "times": "1/12", "rev-vdW-DF2": [-0.28, 0.08, 11.4, 11.6, 11.7], "r²SCAN+rVV10": [-0.3, 0.08, 11.5, 11.6, 11.7], "optB88-vdW": [-0.28, 0.07, 11.5, 11.7, 11.8], "RPBE": [-0.18, 0.13, 11.0, 11.2, 11.4], "bonds_at_the_saddle": "Ti–Cl 3.31 Å", "log10_prefactor": 12.3}]}, "by_thermodynamics": {"about": "Each reactant's most favourable overall reaction by itself or with the film, whatever its rate, among the calculated solids and this network's gases, by rev-vdW-DF2's free energy at 300 °C.", "TiCl4": {"reaction": "10/3 Al3Ti(s) + TiCl4(g) → 13/3 TiAl2(s) + 2/3 [AlCl3]2(g)", "electronic energy, and free energy at 200, 300 and 400 °C with each gas at 1 bar, in eV": {"rev-vdW-DF2": [-0.38, -0.09, -0.04, 0.01], "r²SCAN+rVV10": [-0.46, -0.17, -0.12, -0.07], "optB88-vdW": [-0.54, -0.25, -0.2, -0.15], "RPBE": [-0.1, 0.18, 0.24, 0.29]}, "agreement": "The functionals disagree on the sign at 300 °C, where they differ by up to 0.44 eV, or 293% of its mean size."}, "AlCl3": {"reaction": "AlCl3(g) → 1/2 [AlCl3]2(g)", "electronic energy, and free energy at 200, 300 and 400 °C with each gas at 1 bar, in eV": {"rev-vdW-DF2": [-0.63, -0.22, -0.14, -0.06], "r²SCAN+rVV10": [-0.72, -0.3, -0.23, -0.15], "optB88-vdW": [-0.65, -0.24, -0.16, -0.08], "RPBE": [-0.46, -0.05, 0.03, 0.11]}, "agreement": "The functionals disagree on the sign at 300 °C, where they differ by up to 0.26 eV, or 186% of its mean size."}, "H2": "none"}, "decomposition_in_the_gas": {"method": "Single points in Gaussian bases in our DFT code, on PBE0-D3(BJ) structures, for the single steps that a search with the learned potential OrbMol-v2 found likeliest. Saddles have transition-state theory's rates, and bonds that break without one a ceiling, from rejoining at every collision. The rates are for 10 Pa of the vapour in 100 Pa of N2, and are forward ones alone, so less is lost where the products rejoin. Surfaces, chains and routes of several steps aren't counted, and can be far faster. Against 5 measured rates of silanes' and aluminium alkyls' eliminations at high pressure, the rates were off by a mean factor of 18.1 in ωB97M-V, 19.8 in PBE0-D3(BJ) and 86.0 in r²SCAN-D4. As free-energy barriers, in ωB97M-V, 8 differences between them of over 0.2 eV (0.68 on average) were 29% off, and 100% had the right sign. So ωB97M-V missed our pass mark (tenfold, with differences under 50% off and 85% right in sign). No transition metal's rate was checked, nor the slowing at low pressure. These rates aren't in the simulation.", "TiCl4": {"fastest_at_400_°C": "TiCl4 → TiCl3 + Cl", "log10 of a ceiling on the calculated channels' forward rate per second at 200, 300 and 400 °C": {"ωB97M-V": [-22.1, -15.8, -11.4], "PBE0-D3(BJ)": [-23.9, -17.2, -12.6], "r²SCAN-D4": [-27.6, -20.2, -15.1], "ωB97M(2)": [-24.8, -17.9, -13.2], "CCSD(T)": [-24.4, -17.6, -13.0]}}, "AlCl3": {"fastest_at_400_°C": "AlCl3 → AlCl2 + Cl", "log10 of a ceiling on the calculated channels' forward rate per second at 200, 300 and 400 °C": {"ωB97M-V": [-40.4, -30.4, -24.0], "PBE0-D3(BJ)": [-38.6, -28.8, -22.6], "r²SCAN-D4": [-38.8, -29.1, -22.9], "ωB97M(2)": [-39.3, -29.6, -23.4], "CCSD(T)": [-39.3, -29.6, -23.4]}, "notes_on_the_results": {"doubts": ["The splitting of Al2Cl6 isn't counted as decomposition. In ωB97M-V, 0.134% of the formula units in 10 Pa are single AlCl3 at 100 °C, and 99.8% at 400 °C. The total lacks their reactions with each other, and the oligomers' own channels."]}}, "H2": {"fastest_at_400_°C": "H2 → 2 H", "log10 of a ceiling on the calculated channels' forward rate per second at 200, 300 and 400 °C": {"ωB97M-V": [-39.8, -31.6, -25.8], "PBE0-D3(BJ)": [-38.0, -30.1, -24.5], "r²SCAN-D4": [-39.4, -31.3, -25.6], "ωB97M(2)": [-39.8, -31.6, -25.8], "CCSD(T)": [-40.2, -31.9, -26.1]}}}}, "simulated_growth": {"about": "Simulated every 25 °C. Growth is the metal's atoms a nm² in the last cycle, and counts from 0.15. It's unlimited, as in chemical vapour deposition, if it's over 30 or if a dose of the precursor by itself still deposits over a quarter as much after 200 to 1,900 s of it, on the shared steps, which lack any traps or routes that this cycle's add. That deposit may then still be changing, by tenfold or more. What one reactant deposits otherwise is named at about that share, and etching is a net loss of the metal. Such rates assume an endless supply of gas. Self-limited growth needn't be saturated, since the cycle may clear the residues that stop a reactant by itself. A window is where growth is self-limited, the metal's share of the deposit is within 9 at.% of the film's, the precursor doesn't go on depositing with its residues, and no foreign solid is named. One is named only if it's favoured at the end of every dose (in unlimited growth, of the precursor's), among the elements and the incomplete set of compounds, nearly all binary, that were calculated. The face also has to hold over one atom a nm² of each of its foreign elements, even if only in whole ligands, so a solid may be favoured within a window too. Of several, the one that gains most for each of its atoms is named, though another may be more stable. All four functionals put every checked deposition from a halide, a carbonyl or RuO4 too far uphill, by about half of its enthalpy's mean size, so a lack of growth, or etching, may be false even where they agree.", "doubt": "TiCl3 leaves as fast as its vapour pressure in the model allows at 175 to 200 °C in rev-vdW-DF2; 200 to 275 °C in r²SCAN+rVV10; 225 to 300 °C in optB88-vdW. That rate is an upper bound, and the pressure can be several powers of ten off, so any etching, onset or end of growth there is unsure. In rev-vdW-DF2 at 275 to 400 °C a dose converts or removes nearly all of the main solid in the one layer within reach, so with a deeper reach it might go on. Near or below the simulated amounts of Cl*, DFT's layers rebuild the face or react, so their saturation is unsure, and a real face may go on reacting.", "rev-vdW-DF2": {"outcomes": {"50 to 225 °C": "no growth of Al3Ti", "250 °C": "etching", "275 to 650 °C": "etching; a dose converts or removes nearly all of the main solid within reach, so the amounts may depend on that assumed depth"}, "°C": [100, 150, 200, 250, 300, 350, 400], "Ti in a cycle": [0, 0, -0.02, -0.32, -2.8, -3.8, -3.8], "Al in a cycle": [0, 0, -0.059, -0.96, -8.3, -11, -11], "Ti from the precursor alone": [0, 0, -0.073, "etches all within reach", "etches all within reach", "etches all within reach", "etches all within reach"], "where_the_film_loses_almost_only_Al,_which_can't_last": "175 °C", "at_225_°C_where_the_cycles_give_no_growth": {"left_on_each_nm2": {"AlCl2*": 2.0, "AlCl3*": 1.2, "Cl*": 0.59, "TiCl4*": 0.59}}}, "r²SCAN+rVV10": {"outcomes": {"50 to 225 °C": "no growth of Al3Ti", "250 to 650 °C": "etching; a dose converts or removes nearly all of the main solid within reach, so the amounts may depend on that assumed depth"}, "°C": [100, 150, 200, 250, 300, 350, 400], "Ti in a cycle": [0, 0, -0.006, -0.49, -3.8, -3.8, -3.8], "Al in a cycle": [0, 0, -0.018, -1.5, -11, -11, -11], "Ti from the precursor alone": [0, 0, -0.12, "etches all within reach", "etches all within reach", "etches all within reach", "etches all within reach"], "at_225_°C_where_the_cycles_give_no_growth": {"left_on_each_nm2": {"AlCl2*": 1.8, "AlCl3*": 1.7, "TiCl4*": 1.3, "TiCl3*": 0.47}}}, "optB88-vdW": {"outcomes": {"50 to 225 °C": "no growth of Al3Ti", "250 °C": "etching", "275 to 650 °C": "etching; a dose converts or removes nearly all of the main solid within reach, so the amounts may depend on that assumed depth"}, "°C": [100, 150, 200, 250, 300, 350, 400], "Ti in a cycle": [0, 0, -0.013, -0.59, -3.8, -3.8, -3.8], "Al in a cycle": [0, 0, -0.039, -1.8, -11, -11, -11], "Ti from the precursor alone": [0, 0, -0.0094, "etches all within reach", "etches all within reach", "etches all within reach", "etches all within reach"], "at_225_°C_where_the_cycles_give_no_growth": {"left_on_each_nm2": {"AlCl2*": 1.8, "AlCl3*": 1.2, "TiCl4*": 1.1, "Cl*": 0.3}}}, "RPBE": {"outcomes": {"50 to 125 °C": "no growth of Al3Ti", "150 °C": "etching", "175 to 650 °C": "etching; a dose converts or removes nearly all of the main solid within reach, so the amounts may depend on that assumed depth"}, "°C": [100, 150, 200, 250, 300, 350, 400], "Ti in a cycle": [-0.013, -0.35, -3.4, -3.8, -3.8, -3.8, -3.8], "Al in a cycle": [-0.038, -1.0, -10, -11, -11, -11, -11], "Ti from the precursor alone": [-0.025, "etches all within reach", "etches all within reach", "etches all within reach", "etches all within reach", "etches all within reach", "etches all within reach"], "where_the_film_loses_almost_only_Al,_which_can't_last": "75 °C", "at_125_°C_where_the_cycles_give_no_growth": {"left_on_each_nm2": {}}}, "rev-vdW-DF2, if every adsorbate crowds every other": {"50 to 225 °C": "no growth of Al3Ti", "250 to 275 °C": "etching", "300 to 650 °C": "etching; a dose converts or removes nearly all of the main solid within reach, so the amounts may depend on that assumed depth"}, "rev-vdW-DF2, if a metal atom can join or leave the film with one halogen, as at a kink": {"50 to 125 °C": "no growth of Al3Ti", "150 to 200 °C": "no growth of Al3Ti; a dose converts or removes nearly all of the main solid within reach, so the amounts may depend on that assumed depth", "225 to 650 °C": "etching; a dose converts or removes nearly all of the main solid within reach, so the amounts may depend on that assumed depth"}}, "one_simulated_cycle": {"about": "Cycle 3 of rev-vdW-DF2's simulation at 400 °C, on each nm². Only the largest amounts are given.", "doses": [{"dose": "TiCl4", "gases_given_off_less_taken_up": {"TiCl3(g)": 52, "TiCl4(g)": -48, "AlCl3(g)": 11, "AlCl(g)": 0.087}, "left_after_its_purge": {"Cl*": 4.6}, "change_in_solids": {"Al3Ti(s)": -3.8}}, {"dose": "AlCl3", "gases_given_off_less_taken_up": {"AlCl(g)": 2.0, "AlCl3(g)": -2.0, "[AlCl3]2(g)": -0.042}, "left_after_its_purge": {"Cl*": 8.7}, "change_in_solids": {}}, {"dose": "H2", "gases_given_off_less_taken_up": {"HCl(g)": 7.4, "H2(g)": -3.7}, "left_after_its_purge": {"Cl*": 1.3}, "change_in_solids": {}}]}, "simulated_window_up_to_400_°C": {"rev-vdW-DF2": "none", "r²SCAN+rVV10": "none", "optB88-vdW": "none", "RPBE": "none", "agreement": "No functional has one.", "rev-vdW-DF2, if every adsorbate crowds every other": "none", "rev-vdW-DF2, if a metal atom can join or leave the film with one halogen, as at a kink": "none"}}